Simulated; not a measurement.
{"formula": "K3NpSn2Se6", "space_group": "C2/m", "property": "Mössbauer parameters", "of": {"nucleus": "119Sn"}, "method": {"name": "r²SCAN+rVV10", "program": "dft", "known_error": "In our tests its isomer shifts missed 27 measured ones by 0.12 mm/s on average, and its splittings were typically a quarter off, and too large for tin(II)."}, "notes": ["The parameters are for atoms at rest. Velocities are for the γ ray of 23.87 keV. The splitting has the sign of eQVzz, for the excited level's tabulated quadrupole moment Q of −132 mb (Stone, IAEA, INDC(NDS)-0833, 2021).", "The hyperfine field rests on the calculated magnetic order, leaves out its orbital and dipolar parts, and isn't given as a value. At Sb in Pd₂MnSb it was 15% too large (Phys. Rev. C 13, OSTI 7362589).", "The isomer shift is against CaSnO₃ or SnO₂, from the density at the nucleus by a straight line that is fitted to the measured shifts of 27 sites. How well it ranks similar crystals hasn't been tested.", "Spin–orbit coupling is left out, which can move the gradients at and beside Np and Sn. In our tests it moved some heavy elements' by next to nothing, and Bi's in Bi₂Se₃ by over half.", "The gradients are those of the magnetic state, whose order, uneven filling of the orbitals or slight distortion can give a site a gradient or an asymmetry that the structure's symmetry forbids.", "The remaining notes are on the crystal's structure and ground state.", "A partly filled 5f shell has several states in r²SCAN, and a calculation can end in one that is up to 0.1 eV per atom above the lowest, with another gap and another ranking of the magnetic orders.", "The ground state's moments on neptunium are the spins alone, without the orbital moments that spin–orbit coupling brings. The real moments on neptunium, and their order, may be quite different, or they may vanish.", "r²SCAN+rVV10 can give a metal moments that are too large, or that the real one lacks, and can choose the wrong order."], "structure": {"cell": {"a": 7.373, "b": 12.769, "c": 7.857, "beta": 108.15}, "sites": [["K", "2a", 0, 0, 0], ["K", "4g", 0, 0.3281, 0], ["Np", "2d", 0, 0.5, 0.5], ["Sn", "4h", 0, 0.1658, 0.5], ["Se", "4i", 0.2471, 0, 0.7075], ["Se", "8j", 0.2296, 0.3388, 0.7059]], "relaxed_in": "r²SCAN+rVV10", "starting_structure": "a calculated one from the Alexandria database"}, "values": {"sites": {"Sn": {"isomer_shift_mm_per_s": 3.36, "quadrupole_splitting_mm_per_s": 0.05, "Vzz_1e21_V_per_m2": -0.57, "asymmetry": 0.14, "Vzz_axis": "at 53° to its shortest bond (to Se)", "contact_hyperfine_field_T": null}}}, "ground_state": {"method": "r²SCAN+rVV10", "program": "dft", "energy_above_hull_meV_per_atom": 26, "magnetic_order": "antiferromagnetic"}, "notes_on_the_results": {"notes": ["At Sn the calculation gives a contact hyperfine field of size 3.7 T.", "By Löwdin's projections, Sn's valence shell holds 1.77 s and 1.76 p electrons, of which the p orbital along the axis of Vzz holds 0.61 electrons, and the two across it 0.58 each on average. These counts move charge from anions to cations, so they compare only between sites with like neighbours, and to about 0.03 electron. In our tests an imbalance of under 0.2 electron followed the gradient poorly. In a few test crystals an s electron was worth about +3.6 mm/s of shift, and a p electron −0.4.", "The remaining notes are on the crystal's structure and ground state.", "The ground state's Fermi level lies about 0.4 eV below a gap of about 0.4 eV, with 2 holes between them for every 24 atoms. r²SCAN puts the filled 5f levels of neptunium too high and the empty ones too low, which can close a gap."]}, "run_times": {"this_property": ["r²SCAN+rVV10 single point with electric field gradients, 2 runs (24 atoms, spin-polarised): 1.8 min (144 k-points) and 2.8 min (280 k-points) on 16 vCPUs (AMD EPYC).", "r²SCAN+rVV10 single point (24 atoms, 128 k-points, spin-polarised): 1.9 min on 16 vCPUs (AMD EPYC).", "Together these used 1.7 vCPU-hours."]}}